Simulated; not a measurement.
{"material": "amorphous SiO₂/largely crystalline HfO₂ with an oxide layer of 75% Sc and 25% Al", "family": "dipole layers between amorphous silica and largely crystalline hafnia", "design": {"dopant": "Sc", "codopant": "Al", "share": 25}, "added_cations_1e14_per_cm2": {"Al": 1.81, "Sc": 5.44}, "method": "Learned potentials made this structure. NEP89 quenched the two films, and PET-MAD relaxed them, and then, with every mass set to 25 u, melted the middle of the stack at 5000 K, held it at 3200 K for 4.5 ps, cooled it to 1400 K in 9 ps and then to 100 K, and relaxed it. r²SCAN at 500 eV (PAW, Γ point, dipole correction) then relaxed it for up to 12 steps, towards 0.12 eV/Å. Atoms tagged 0 stayed where the potentials put them, and those tagged 2 moved as one body. The undoped stacks' and crystalline oxides' values were calculated beforehand in the DFT code, with the same PAW files. A threshold shift is the vacuum step of a blank, which is the same stack with a layer of HfO₂, less this stack's.", "check_against_measurements": "This method missed its check: for six elements, differences between mean shifts were 0.32 V off, where 0.25 was allowed and predicting no change gives 0.44. That supports a large change's direction, and not its size. The other quantities are unchecked. Measured with Al alone, in other stacks: +40 mV for each 10¹⁴/cm² (Suarez-Segovia et al., IEEE Electron Device Letters), and +0.12 V for 0.56 nm of its oxide (Zheng et al., IEEE Transactions on Electron Devices, 2022). Measured with Sc alone, in other stacks: −0.05 V for a whole film of its oxide, with fixed charge taken out (Adachi et al., ECS Transactions 11(4), 157, 2007).", "limits": "There is no silicon channel, gate metal or fixed charge, and the layer was put at the interface by hand. The potentials have no explicit long-range electrostatics. PET-MAD's energies favour large dipoles more than r²SCAN's do, so it probably exaggerates differences between layers. The slab's free faces can set its gap. The melt's height is fixed by an assumed volume for each oxide, which the added thickness mostly repeats.", "note": "This is one small glass. Its step scatters from glass to glass by 0.6 to 1.2 V, depending on the layer, so only the mean of many is a prediction. A state's shares are as the DFT code divides it among the atoms, and another division would give other shares.", "zero_of_the_shifts": "The blank only adds HfO₂ to HfO₂, which should shift nothing, yet its vacuum step lies 0.26 ± 0.05 V from that of the stack with no layer, for an unknown cause. So the zero of these shifts is unsure by about that much, and those from the blank were mostly more negative than the measured ones. This layer's mean shift is negative from the blank and positive from the stack with no layer, so the calculation doesn't show which way it moves a threshold.", "threshold_shift_of_all_cells_V": {"mean": -0.063, "standard_error": 0.067, "cells": 127, "mean_from_the_stack_with_no_layer": 0.198}, "r2SCAN": {"vacuum_step_hafnia_less_silica_eV": -1.681, "slab_gap_eV": 3.815, "highest_filled_state_shares": {"O": 0.96, "Si": 0.03, "Hf": 0.01, "Sc": 0.01, "Al": 0.01}, "lowest_empty_state_shares": {"O": 0.39, "Si": 0.0, "Hf": 0.46, "Sc": 0.15, "Al": 0.0}, "threshold_shift_V": -0.015, "largest_force_left_eV_per_angstrom": 0.092, "dopants": {"Al": {"effective_coordination_number": 4.36, "oxygen_bond_angstrom": 1.816, "share_of_its_oxygens_on_Si": 0.38, "share_of_its_oxygens_on_Hf": 0.5}, "Sc": {"effective_coordination_number": 4.68, "oxygen_bond_angstrom": 2.063, "share_of_its_oxygens_on_Si": 0.16, "share_of_its_oxygens_on_Hf": 0.79}}, "Si_O_Si_bridges": 44, "oxygens_on_one_Si": 8, "O_O_bonds": 0}, "structure_from_the_learned_potentials": {"cell_angstrom": [10.5, 10.5, 29.0], "elements": "O O O O O Si Si O O O O O O O Si O O Si O O O Si Si Si Si O O Si O O O Si O Si O O O O O O O Si O O O Si O Si O O Si Si O O Si O Si O O Si Si O O O Si O Si O O Si O Si O O O O Hf Hf O Hf Hf O O O O O O O O Hf O O Hf Hf O Hf O Hf Hf O O O Hf O Hf Hf O Hf O Hf O O O O Hf O Hf Hf O Hf O Hf O Hf O O O O O O O O O O O O O O O Hf Hf Hf O O Sc O O O O Sc O O O O O Sc O O Sc Al Sc Al Sc O", "tags": "00010000110000011110000101110100111110010010011010111110110100111001111021121221221111122221212221111121122211212212122211121112221211222121211211111111111111111111", "positions_angstrom": [[8.595, 2.858, 5.368], [7.49, 2.323, 7.678], [4.572, 2.184, 7.962], [4.571, 6.67, 11.856], [8.938, 7.068, 8.619], [7.246, 3.088, 6.269], [4.482, 1.883, 6.373], [7.182, 4.684, 6.552], [7.577, 3.67, 12.0], [3.48, 8.536, 10.603], [0.291, 10.341, 8.032], [3.583, 8.041, 5.916], [9.866, 8.601, 6.326], [5.073, 6.066, 6.48], [10.054, 2.414, 5.97], [10.178, 4.578, 11.801], [1.207, 4.589, 14.548], [4.674, 1.832, 9.554], [7.699, 1.132, 16.123], [5.875, 2.416, 5.689], [7.478, 7.368, 6.518], [3.532, 6.531, 6.52], [8.811, 2.454, 8.6], [4.214, 8.271, 12.021], [6.568, 6.095, 7.055], [8.855, 3.667, 9.64], [4.684, 0.209, 9.635], [2.572, 1.228, 11.441], [2.935, 6.519, 8.041], [3.54, 4.965, 9.998], [10.207, 0.818, 5.632], [3.209, 9.513, 6.504], [2.263, 5.511, 12.24], [10.04, 8.737, 11.778], [0.851, 7.694, 14.517], [1.869, 6.21, 16.535], [8.975, 1.129, 9.519], [2.65, 5.409, 5.706], [6.499, 6.269, 8.676], [5.941, 2.533, 10.311], [4.184, 0.282, 6.128], [2.167, 3.931, 6.247], [1.058, 5.676, 9.851], [8.343, 9.506, 8.145], [10.048, 2.59, 7.58], [7.685, 6.796, 9.646], [3.427, 2.291, 10.501], [9.527, 10.202, 9.042], [8.184, 5.825, 10.797], [0.786, 3.398, 5.544], [3.848, 5.283, 11.54], [0.654, 9.262, 14.314], [10.005, 9.3, 10.28], [2.085, 0.194, 10.24], [0.752, 5.748, 11.441], [2.064, 4.099, 7.882], [3.32, 9.807, 9.626], [1.596, 2.135, 12.357], [1.741, 9.798, 5.908], [8.716, 4.351, 11.09], [8.673, 8.107, 7.35], [3.147, 9.31, 8.106], [0.133, 7.202, 11.772], [5.63, 9.078, 12.2], [7.064, 8.253, 12.172], [3.262, 2.797, 5.843], [2.335, 5.307, 8.952], [7.104, 7.984, 10.547], [8.549, 8.924, 12.406], [6.069, 3.038, 11.868], [6.888, 7.301, 13.46], [0.245, 10.005, 6.442], [3.914, 2.743, 23.565], [7.063, 8.977, 16.387], [4.975, 4.731, 17.837], [1.473, 2.742, 23.626], [9.532, 1.01, 19.463], [2.622, 4.492, 23.2], [9.122, 7.991, 21.612], [8.788, 9.956, 16.663], [0.034, 6.241, 22.102], [9.163, 9.747, 23.562], [5.093, 6.198, 19.946], [2.572, 6.028, 19.249], [4.743, 7.994, 17.77], [5.308, 1.144, 17.921], [9.859, 9.831, 15.052], [9.162, 2.746, 23.564], [6.721, 2.744, 23.619], [2.621, 0.992, 23.199], [6.402, 0.994, 21.801], [6.934, 8.07, 19.015], [7.868, 4.493, 23.193], [3.844, 4.498, 19.475], [1.473, 9.74, 23.624], [0.036, 2.743, 22.096], [9.125, 1.0, 21.608], [3.796, 2.234, 16.617], [3.86, 1.158, 19.428], [7.966, 10.309, 18.602], [5.087, 9.844, 14.927], [8.133, 2.444, 19.192], [2.622, 7.99, 23.202], [4.255, 6.398, 14.835], [0.9, 6.899, 18.208], [5.284, 6.244, 22.092], [6.398, 4.494, 21.802], [7.869, 7.993, 23.194], [1.997, 8.483, 18.708], [2.27, 6.352, 14.571], [3.874, 0.994, 21.614], [2.842, 0.577, 17.659], [6.722, 6.244, 23.617], [3.915, 9.746, 23.571], [8.876, 8.028, 19.563], [3.873, 7.998, 21.615], [3.663, 7.834, 19.436], [7.871, 0.994, 23.191], [1.15, 0.993, 21.81], [0.037, 9.741, 22.095], [10.41, 6.526, 19.946], [9.112, 4.332, 19.291], [4.946, 2.74, 20.024], [5.284, 2.743, 22.093], [1.493, 2.204, 15.974], [10.489, 2.736, 19.98], [7.638, 4.396, 17.79], [1.148, 4.494, 21.814], [1.475, 6.241, 23.632], [3.918, 6.244, 23.568], [10.146, 9.668, 20.065], [6.723, 9.744, 23.62], [6.478, 6.337, 16.282], [4.718, 9.791, 19.81], [9.119, 4.5, 21.609], [3.871, 4.498, 21.612], [9.163, 6.243, 23.573], [8.04, 6.043, 19.612], [1.15, 7.988, 21.813], [6.026, 9.54, 18.025], [5.284, 9.745, 22.096], [6.496, 6.119, 18.286], [10.384, 0.554, 17.578], [6.4, 7.995, 21.803], [5.838, 7.833, 15.033], [3.317, 3.98, 15.749], [2.922, 2.978, 18.458], [3.719, 1.445, 14.785], [4.807, 4.125, 12.197], [2.141, 2.828, 14.09], [3.444, 0.334, 12.455], [3.323, 8.42, 13.386], [9.734, 8.091, 17.721], [0.545, 9.592, 12.729], [1.878, 10.084, 15.098], [7.018, 2.472, 17.523], [5.69, 2.852, 15.921], [0.007, 4.829, 17.912], [1.327, 4.218, 16.575], [3.522, 10.174, 14.092], [6.047, 1.15, 14.734], [1.392, 0.563, 16.652], [5.18, 4.897, 15.796], [6.045, 1.904, 12.984]]}, "structure_after_r2SCAN": {"cell_angstrom": [10.5, 10.5, 29.0], "elements": "O O O O O Si Si O O O O O O O Si O O Si O O O Si Si Si Si O O Si O O O Si O Si O O O O O O O Si O O O Si O Si O O Si Si O O Si O Si O O Si Si O O O Si O Si O O Si O Si O O O O Hf Hf O Hf Hf O O O O O O O O Hf O O Hf Hf O Hf O Hf Hf O O O Hf O Hf Hf O Hf O Hf O O O O Hf O Hf Hf O Hf O Hf O Hf O O O O O O O O O O O O O O O Hf Hf Hf O O Sc O O O O Sc O O O O O Sc O O Sc Al Sc Al Sc O", "tags": "00010000110000011110000101110100111110010010011010111110110100111001111021121221221111122221212221111121122211212212122211121112221211222121211211111111111111111111", "positions_angstrom": [[8.595, 2.858, 5.368], [7.49, 2.323, 7.678], [4.572, 2.184, 7.962], [4.568, 6.648, 11.827], [8.938, 7.068, 8.619], [7.246, 3.088, 6.269], [4.482, 1.883, 6.373], [7.182, 4.684, 6.552], [7.556, 3.68, 11.992], [3.486, 8.518, 10.578], [0.291, 10.341, 8.032], [3.583, 8.041, 5.916], [9.866, 8.601, 6.326], [5.073, 6.066, 6.48], [10.054, 2.414, 5.97], [10.171, 4.561, 11.778], [1.166, 4.518, 14.508], [4.67, 1.825, 9.546], [7.666, 1.055, 16.059], [5.875, 2.416, 5.689], [7.478, 7.368, 6.518], [3.532, 6.531, 6.52], [8.811, 2.454, 8.6], [4.213, 8.246, 11.992], [6.568, 6.095, 7.055], [8.832, 3.677, 9.63], [4.689, 0.203, 9.64], [2.55, 1.206, 11.405], [2.935, 6.519, 8.041], [3.528, 4.945, 9.996], [10.207, 0.818, 5.632], [3.209, 9.513, 6.504], [2.248, 5.496, 12.222], [10.028, 8.716, 11.758], [0.843, 7.636, 14.489], [1.848, 6.108, 16.496], [8.986, 1.132, 9.524], [2.65, 5.409, 5.706], [6.499, 6.269, 8.676], [5.933, 2.542, 10.291], [4.184, 0.282, 6.128], [2.167, 3.931, 6.247], [1.053, 5.686, 9.836], [8.343, 9.506, 8.145], [10.048, 2.59, 7.58], [7.685, 6.798, 9.638], [3.416, 2.273, 10.486], [9.527, 10.202, 9.042], [8.18, 5.832, 10.798], [0.786, 3.398, 5.544], [3.836, 5.264, 11.534], [0.65, 9.205, 14.284], [9.998, 9.281, 10.266], [2.073, 0.177, 10.205], [0.737, 5.736, 11.42], [2.064, 4.099, 7.882], [3.324, 9.801, 9.618], [1.554, 2.105, 12.3], [1.741, 9.798, 5.908], [8.701, 4.353, 11.081], [8.673, 8.107, 7.35], [3.147, 9.31, 8.106], [0.115, 7.181, 11.758], [5.625, 9.061, 12.186], [7.06, 8.24, 12.149], [3.262, 2.797, 5.843], [2.335, 5.307, 8.952], [7.101, 7.993, 10.526], [8.543, 8.908, 12.392], [6.057, 3.031, 11.848], [6.886, 7.269, 13.42], [0.245, 10.005, 6.442], [3.814, 2.666, 23.496], [7.012, 8.917, 16.326], [4.904, 4.675, 17.752], [1.372, 2.665, 23.557], [9.46, 0.934, 19.397], [2.522, 4.414, 23.131], [9.022, 7.914, 21.542], [8.747, 9.868, 16.617], [-0.067, 6.164, 22.032], [9.063, 9.669, 23.492], [5.014, 6.128, 19.875], [2.488, 5.959, 19.204], [4.684, 7.921, 17.71], [5.252, 1.088, 17.861], [9.859, 9.771, 15.031], [9.062, 2.669, 23.495], [6.621, 2.666, 23.55], [2.521, 0.914, 23.13], [6.302, 0.917, 21.731], [6.881, 7.998, 18.937], [7.768, 4.416, 23.124], [3.769, 4.436, 19.392], [1.372, 9.663, 23.555], [-0.065, 2.666, 22.026], [9.024, 0.922, 21.539], [3.768, 2.168, 16.546], [3.79, 1.086, 19.348], [7.891, 10.258, 18.535], [5.052, 9.795, 14.901], [8.064, 2.379, 19.14], [2.521, 7.913, 23.132], [4.222, 6.315, 14.754], [0.836, 6.812, 18.134], [5.183, 6.167, 22.022], [6.298, 4.417, 21.733], [7.768, 7.915, 23.124], [1.936, 8.401, 18.605], [2.236, 6.27, 14.537], [3.774, 0.917, 21.545], [2.775, 0.525, 17.608], [6.622, 6.167, 23.548], [3.815, 9.669, 23.502], [8.812, 7.933, 19.501], [3.773, 7.92, 21.545], [3.589, 7.762, 19.364], [7.771, 0.917, 23.122], [1.05, 0.915, 21.741], [-0.063, 9.664, 22.026], [10.331, 6.441, 19.872], [9.041, 4.269, 19.223], [4.847, 2.676, 19.953], [5.184, 2.666, 22.023], [1.436, 2.129, 15.907], [10.417, 2.659, 19.915], [7.572, 4.326, 17.73], [1.048, 4.417, 21.745], [1.374, 6.164, 23.563], [3.817, 6.167, 23.499], [10.063, 9.588, 19.999], [6.622, 9.667, 23.55], [6.422, 6.273, 16.218], [4.651, 9.721, 19.742], [9.019, 4.422, 21.54], [3.77, 4.42, 21.542], [9.063, 6.166, 23.504], [7.952, 5.963, 19.562], [1.05, 7.91, 21.743], [5.968, 9.469, 17.96], [5.183, 9.667, 22.027], [6.423, 6.05, 18.218], [10.332, 0.485, 17.529], [6.299, 7.917, 21.733], [5.783, 7.772, 14.974], [3.29, 3.9, 15.651], [2.85, 2.949, 18.345], [3.69, 1.39, 14.724], [4.791, 4.104, 12.192], [2.103, 2.767, 14.038], [3.413, 0.306, 12.418], [3.323, 8.391, 13.354], [9.663, 8.008, 17.656], [0.543, 9.56, 12.706], [1.87, 10.026, 15.062], [6.979, 2.393, 17.462], [5.662, 2.778, 15.865], [-0.061, 4.756, 17.839], [1.285, 4.122, 16.531], [3.497, 10.139, 14.049], [6.037, 1.08, 14.682], [1.331, 0.498, 16.592], [5.152, 4.818, 15.705], [6.025, 1.879, 12.942]]}, "run_times": ["melt and quench of 2 cells with the learned potential PET-MAD, 64 runs (164 atoms): 2,057 to 5,938 s each on 4 vCPUs (AMD EPYC, Intel Xeon).", "r²SCAN relaxation, 128 runs (164 atoms): 103 to 852 s each on 16 vCPUs (AMD EPYC, Intel Xeon).", "HSE06 single point, 4 runs (164 atoms): 403 to 654 s each on 16 vCPUs (AMD EPYC)."]}